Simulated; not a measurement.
{"formula": "Th2Ni17", "space_group": "P6_3/mmc", "property": "orbital make-up of the electronic states", "method": {"name": "r²SCAN, with Löwdin's projections of the states", "program": "our DFT code", "known_error": "In our tests on 61 crystals, our DFT code and VASP agreed within 0.05 eV on a centre and 1 point on a share nine times in ten, but another choice of orbitals often changes a share by 10 to 60% of itself, and typically moves a centre by 0.1 eV, or by 0.3 for an early metal's d and 0.7 for a metal's p."}, "notes": ["Our DFT code projects the states on free atoms' orbitals, made orthogonal by Löwdin's method, and our own script averages over energy, so counts and shares are approximate.", "A shell's centre is the mean energy of the middle 80% of its filled states, over all its element's atoms, and its marks are the means around their 10% and 90% points. Its count includes its share of the bonds, so a formally empty shell has one too.", "Energies are from the Fermi level, and states are counted down to −12 eV, or −17 for Th 6d. A shell may have gaps between its marks, so its centre is a mean and needn't be a level. Weight in a distant band can pull a mark far out, and the centre too.", "Densities of states are of both spins, and are converged to about 5%, except beside narrow peaks and in dips. Those at the Fermi level are averaged over about 0.1 eV, so beside a steep edge they take in its tail.", "The rest of the states lies in shells that aren't named, such as most elements' outer s, or in no orbital, as between the atoms. Most metals' empty p shells aren't projected on, so their neighbours' counts and shares take in part of that weight.", "The d shell of Th is wide enough to take in part of the neighbours' states, so its weight in the filled states and at the Fermi level can be too high.", "The f shell of Th is empty in the free atom, so its count is mixed in from other states, and its weight in the filled states and at the Fermi level depends much on the projection.", "These states are calculated without spin–orbit coupling, which would split Th 5f and Th 6d.", "The remaining notes are on the crystal's structure and ground state.", "r²SCAN can give a metal moments that are too large, or that the real one lacks, and can choose the wrong order."], "structure": {"cell": {"a": 8.296, "c": 7.989}, "sites": [["Th", "2b", 0, 0, 0.25], ["Th", "2c", "1/3", "2/3", 0.25], ["Ni", "4f", "1/3", "2/3", 0.6028], ["Ni", "6g", 0.5, 0, 0], ["Ni", "12j", 0.375, 0.0466, 0.25], ["Ni", "12k", 0.1658, 0.3316, 0.0193]], "relaxed_in": "r²SCAN", "starting_structure": "a calculated one from the Materials Project"}, "values": {"filled_shells": {"Th 6d": {"electrons_per_atom": 3.1, "centre_eV": -3.25, "lower_mark_eV": -5.5, "upper_mark_eV": -1.2}, "Th 5f": {"electrons_per_atom": 0.7, "centre_eV": -2.04, "lower_mark_eV": -4.0, "upper_mark_eV": -0.6}, "Ni 3d": {"electrons_per_atom": 8.8, "centre_eV": -2.12, "lower_mark_eV": -3.9, "upper_mark_eV": -0.6}}, "states_at_the_fermi_level_per_eV_per_atom": 1.11, "mean_states_per_eV_per_atom_in_ranges_from_the_fermi_level": {"−1.5 to 0 eV": 2.0, "−0.3 to 0 eV": 1.04, "0 to 0.3 eV": 1.08, "0 to 1.5 eV": 0.59}, "shares_at_the_fermi_level_percent": {"Ni 3d": 87, "Th 6d": 3, "Th 5f": 1, "the rest": 9}, "states_at_the_fermi_level_per_eV_per_atom_of_its_element": {"Th 6d": 0.31, "Th 5f": 0.11, "Ni 3d": 1.08}}, "ground_state": {"method": "r²SCAN", "program": "our DFT code", "energy_above_hull_meV_per_atom": 20, "magnetic_order": "ferromagnetic"}, "notes_on_the_results": {"notes": ["Within 1.5 eV of the Fermi level the density of states, per eV and atom and averaged over about 0.1 eV, is highest (2.69) at −1.30 eV. Within 1.5 eV of the Fermi level it is lowest (0.32) at +0.85 eV."]}, "run_times": {"this_property": ["Our DFT code, r²SCAN single point with density of states (38 atoms, 5×5×5 k-mesh, 9×9×9 k-mesh for the density of states, spin-polarised): 6.0 min on 16 vCPUs (Intel Xeon)."]}}